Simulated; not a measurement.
{"formula": "LiTl3Pa2Te6", "space_group": "C2/m", "property": "magnetic ground state among collinear orders", "method": {"name": "r²SCAN+rVV10", "program": "dft", "known_error": "On compounds of Ce, Yb and the actinides in our tests, it told rightly whether a magnet has a net moment or is an antiferromagnet in 29 of 41, and gave moments to 30 of 43 that have no magnetic order. Its competing phases and elements may have used any of our builds. Put on one zero, their energies agreed within 0.13 meV per atom in nine of ten, but about one magnetic run in fifty ended in another state."}, "notes": ["The moments are spins alone, and a site's is that within a sphere whose radius is about 0.4 of its atom's shortest bond.", "The values with spin–orbit coupling rest on a further run, with no atom moved and the spins started along c. All the others leave it out.", "Few compounds of Pa have been made, so a missing competing phase is likelier than usual.", "A partly filled 5f shell has several states in r²SCAN, and a calculation can end in one that is up to 0.1 eV per atom above the lowest, with another gap and another ranking of the magnetic orders.", "The moments on protactinium are the spins alone, without the orbital moment, which opposes the spin and is usually as large or larger. The real moments on protactinium, and their order, may be quite different, or they may vanish.", "The fillings of the 5f orbitals in these states weren't compared, so some of the difference between them may not be a coupling of the spins.", "With moments on an open 5f shell, the gap in r²SCAN+rVV10 was typically one to two thirds of HSE06's in our tests, both without spin–orbit coupling, which may narrow them.", "With spin–orbit coupling a gap in r²SCAN+rVV10 is usually too narrow, so it needn't be nearer the real one than the gap without."], "caution": "Some of these results are doubtful; see the notes after them.", "values": {"magnetic_order": "antiferromagnetic", "kind_of_order_is_decided_in_this_method": true, "net_moment_μB_per_formula_unit": 0.0, "site_moments_μB": {"Pa": [1.08, -1.08]}, "with_spin_orbit": {"sizes_of_spin_moments_μB": {"Pa": 0.98}}, "without_it_on_the_same_k_points": {"sizes_of_spin_moments_μB": {"Pa": 1.08}}, "list_of_orders": [{"order": "the ground state's order (spins opposed in all of the Pa–Pa pairs at 4.32 Å, all at 4.50 Å and none at 8.52 Å)", "energy_meV_per_magnetic_atom": -73}, {"order": "spins opposed in all of the Pa–Pa pairs at 4.32 Å, all at 4.50 Å and all at 8.52 Å", "energy_meV_per_magnetic_atom": -73}, {"order": "spins opposed in half of the Pa–Pa pairs at 4.32 Å, all at 4.50 Å and half at 8.52 Å", "energy_meV_per_magnetic_atom": -70}, {"order": "spins opposed in none of the Pa–Pa pairs at 4.32 Å, none at 4.50 Å and all at 8.52 Å", "energy_meV_per_magnetic_atom": -0.1}, {"order": "parallel spins", "energy_meV_per_magnetic_atom": 0}]}, "structure": {"cell": {"a": 7.689, "b": 13.329, "c": 8.475, "beta": 107.47}, "sites": [["Li", "2a", 0, 0, 0], ["Tl", "2d", 0, 0.5, 0.5], ["Tl", "4h", 0, 0.1657, 0.5], ["Pa", "4g", 0, 0.3332, 0], ["Te", "4i", 0.2659, 0, 0.7871], ["Te", "8j", 0.2421, 0.1696, 0.2182]], "relaxed_in": "r²SCAN+rVV10", "starting_structure": "a calculated one from the Alexandria database"}, "ground_state": {"method": "r²SCAN+rVV10", "program": "dft", "energy_above_hull_meV_per_atom": 5}, "notes_on_the_results": {"notes": ["By their coarse meshes of k-points, the list's energies can be several meV off.", "Spins are opposed in all of the Pa–Pa pairs at 4.44 Å.", "This is the lowest state found from 11 collinear starts. The list's distances and energies, per Pa, are from rougher runs with fewer k-points, on the structure relaxed from parallel spins. With the two compared states relaxed and with the full k-points, this state lies 97 meV per Pa below parallel spins. The list leaves out further states, from +1.0 up.", "The ground state's band edges weren't searched for again with spin–orbit coupling, so its gap with that may be too wide."]}}